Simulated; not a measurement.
{"formula": "Rb2S", "space_group": "Pnma", "property": "spin–orbit splittings at the band edges", "method": {"name": "r²SCAN with spin–orbit coupling", "program": "dft", "known_error": "In our tests on 11 semiconductors with no atom heavier than tellurium, r²SCAN's split-off energies were typically 5% under the measured ones (in Carrier and Wei, arXiv:cond-mat/0403409), while its gaps are usually too narrow, and its spin splittings have had only one test against measurement (Sakano et al., arXiv:1205.3005)."}, "notes": ["The bands, and so the gap, were made self-consistent with spin–orbit coupling, with no atom moved.", "The crystal has an inversion, which with time reversal keeps every level twofold, so no band's spins are split.", "The remaining notes are on the crystal's structure and ground state.", "The gap in r²SCAN+rVV10 is typically 20 to 30% too narrow, by our tests."], "structure": {"cell": {"a": 8.141, "b": 5.066, "c": 9.916}, "sites": [["Rb", "4c", 0.0254, 0.25, 0.1759], ["Rb", "4c", 0.1501, 0.25, 0.5743], ["S", "4c", 0.2473, 0.25, 0.889]], "relaxed_in": "r²SCAN+rVV10", "starting_structure": "a calculated one from the Materials Project"}, "values": {"r²SCAN_gap_without_the_coupling_eV": 2.69, "r²SCAN_gap_with_the_coupling_eV": 2.69, "valence_top_at": "Γ", "conduction_bottom_at": "Γ", "valence_spin_splitting_meV": 0, "valence_spin_splitting_coefficient_α_eV_Å": 0, "conduction_spin_splitting_meV": 0, "conduction_spin_splitting_coefficient_α_eV_Å": 0}, "ground_state": {"method": "r²SCAN+rVV10", "program": "dft", "energy_above_hull_meV_per_atom": 0, "magnetic_order": "none"}, "notes_on_the_results": {"notes": ["Without the coupling, neither edge is a threefold level that lies clear of the other bands, so no split-off energy is given."]}, "run_times": {"this_property": ["r²SCAN single point, 2 runs (12 atoms): 6 s (24 k-points) and 11 s (108 k-points) on 4 vCPUs (Intel Xeon 6975P-C).", "r²SCAN single point with band energies, 2 runs (12 atoms, 24 k-points): 10 s (bands at 4 k-points) and 20 s (bands at 54 k-points) on 4 vCPUs (AMD EPYC).", "r²SCAN+SOC single point with band energies (12 atoms, 24 k-points, with a search for the band edges over many further k-points): 12 s on 16 vCPUs (AMD EPYC).", "Together these used 6.3 vCPU-minutes."]}}